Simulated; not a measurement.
{"formula": "WFe5", "space_group": "P4/mmm", "property": "orbital make-up of the electronic states", "method": {"name": "r²SCAN, with Löwdin's projections of the states", "program": "our DFT code", "known_error": "In our tests on 61 crystals, our DFT code and VASP agreed within 0.05 eV on a centre and 1 point on a share nine times in ten, but another choice of orbitals often changes a share by 10 to 60% of itself, and typically moves a centre by 0.1 eV, or by 0.3 for an early metal's d and 0.7 for a metal's p."}, "notes": ["Our DFT code projects the states on free atoms' orbitals, made orthogonal by Löwdin's method, and our own script averages over energy, so counts and shares are approximate.", "A shell's centre is the mean energy of the middle 80% of its filled states, over all its element's atoms, and its marks are the means around their 10% and 90% points. Its count includes its share of the bonds, so a formally empty shell has one too.", "Energies are from the Fermi level, and states are counted down to −12 eV, or −17 for W 5d. A shell may have gaps between its marks, so its centre is a mean and needn't be a level. Weight in a distant band can pull a mark far out, and the centre too.", "Densities of states are of both spins, and are converged to about 5%, except beside narrow peaks and in dips. Those at the Fermi level are averaged over about 0.1 eV, so beside a steep edge they take in its tail.", "The rest of the states lies in shells that aren't named, such as most elements' outer s, or in no orbital, as between the atoms. Most metals' empty p shells aren't projected on, so their neighbours' counts and shares take in part of that weight.", "These states are calculated without spin–orbit coupling, which would split W 5d.", "The remaining notes are on the crystal's structure and ground state.", "r²SCAN puts the magnetic metals Cr, Fe and Co too low in energy beside many of their compounds, so one that has been made can seem unstable, most of all where that element is among its competing phases.", "r²SCAN can give a metal moments that are too large, or that the real one lacks, and can choose the wrong order."], "values": {"filled_shells": {"W 5d": {"electrons_per_atom": 5.1, "centre_eV": -2.97, "lower_mark_eV": -5.2, "upper_mark_eV": -0.7}, "Fe 3d": {"electrons_per_atom": 6.8, "centre_eV": -2.37, "lower_mark_eV": -4.4, "upper_mark_eV": -0.7}}, "states_at_the_fermi_level_per_eV_per_atom": 0.68, "mean_states_per_eV_per_atom_in_ranges_from_the_fermi_level": {"−1.5 to 0 eV": 1.34, "−0.3 to 0 eV": 0.8, "0 to 0.3 eV": 0.52, "0 to 1.5 eV": 0.56}, "shares_at_the_fermi_level_percent": {"Fe 3d": 64, "W 5d": 19, "the rest": 16}, "states_at_the_fermi_level_per_eV_per_atom_of_its_element": {"W 5d": 0.79, "Fe 3d": 0.52}}, "structure": {"cell": {"a": 2.901, "c": 8.732}, "sites": [["W", "1a", 0, 0, 0], ["Fe", "1d", 0.5, 0.5, 0.5], ["Fe", "2g", 0, 0, 0.3377], ["Fe", "2h", 0.5, 0.5, 0.1792]], "relaxed_in": "r²SCAN", "starting_structure": "a calculated one from the Alexandria database"}, "ground_state": {"method": "r²SCAN", "program": "our DFT code", "energy_above_hull_meV_per_atom": 72, "magnetic_order": "ferromagnetic"}, "notes_on_the_results": {"notes": ["Within 1.5 eV of the Fermi level the density of states, per eV and atom and averaged over about 0.1 eV, is highest (1.84) at −1.10 eV. It stays above half of that from −2.43 to −0.33 eV, which reaches beyond those 1.5 eV. Within 1.5 eV of the Fermi level it is lowest (0.42) at +0.30 eV."]}, "run_times": {"this_property": ["Our DFT code, r²SCAN single point with density of states (6 atoms, 576 k-points, 4,232-point k-mesh for the density of states, spin-polarised): 32 s on 16 vCPUs (AMD EPYC)."]}}